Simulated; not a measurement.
{"formula": "MgHg3Te4", "space_group": "P-43m", "property": "piezoelectric response", "method": {"name": "r²SCAN+rVV10, from the Berry phases and stresses of strained cells, the Born charges and the vibrations at Γ, at 0 K, with the response to a field in r²SCAN", "program": "dft", "known_error": "In our tests of r²SCAN on three crystals like wurtzite, d₃₃ was 2 to 20% from the measured one, and a soft crystal's coefficients, or those whose electrons' and atoms' parts largely cancel, can be much further off."}, "notes": ["The coefficients are the independent ones of one domain, in Voigt's notation, with x along a and y in the plane of a and b. e is for a held strain, and d for a free crystal.", "The remaining notes are on the crystal's structure and ground state.", "The ground state's two gaps alone don't show whether spin–orbit coupling has inverted the bands.", "With spin–orbit coupling a gap in r²SCAN+rVV10 is usually too narrow, unless the bands are inverted, so it needn't be nearer the real one than the gap without."], "caution": "Some of these results are doubtful; see the notes after them.", "values": {"largest_longitudinal_e_C_per_m2": 0.12, "largest_longitudinal_d_pC_per_N": 3.1, "largest_shear_d_pC_per_N": 5.4, "size_of_hydrostatic_d_pC_per_N": 0.0, "largest_longitudinal_g_mV_m_per_N": 19.5, "largest_thickness_coupling_k2_percent": 0.1, "largest_shear_thickness_coupling_k2_percent": 0.3, "largest_clamped_film_e31f_C_per_m2": 0.11, "largest_harvesting_figure_GPa": 0.1, "e_C_per_m2": {"e14": 0.1}, "d_pC_per_N": {"d14": 5.4}, "elastic_constants_GPa": {"C11": 51.9, "C12": 37.0, "C44": 19.0}}, "structure": {"cell": {"a": 6.504}, "sites": [["Mg", "1a", 0, 0, 0], ["Hg", "3c", 0, 0.5, 0.5], ["Te", "4e", 0.2473, 0.2473, 0.2473]], "relaxed_in": "r²SCAN+rVV10", "starting_structure": "a calculated one, made by putting other elements into a structure from the Materials Project or the Crystallography Open Database and relaxing it with the learned potential PET-OMat"}, "ground_state": {"method": "r²SCAN+rVV10", "program": "dft", "energy_above_hull_meV_per_atom": 13, "magnetic_order": "none"}, "notes_on_the_results": {"notes": ["The longitudinal e is largest in size along [111], at +0.12 C/m². Of that, −0.90 comes from the electrons with the atoms held, and +1.02 from the atoms' shifts.", "A plate's most nearly longitudinal thickness vibration has a coupling k² of up to 0.1%, with the plate's normal along [111]. Along it, the static permittivity with the cell held is 18.0, and the stiffness against stretching is 67 GPa. A shear thickness vibration's k² is up to 0.3%, with the normal along [110]. Its motion is along (x, y, z) = (0.00, 0.00, 1.00), with an e of 0.10 C/m² in size and a stiffness at zero field of 19.0 GPa. The static permittivity along that normal is 18.0.", "In a film that its substrate holds in the plane, the transverse coefficient e₃₁,f, which is the charge on its faces for a stretch in the plane, is up to 0.11 C/m² in size, with the film's normal along [111]. With that normal, e₃₁,f is −0.11 C/m² for any stretch in the plane. Of the −0.11, +0.84 comes from the electrons with the atoms held, and −0.95 from the atoms' shifts. The harvesting figure e₃₁,f²/ε is up to 0.1 GPa, with the normal along [111], where the film's relative permittivity is 18.0.", "In size, the largest longitudinal d is 3.1 pC/N, along [111]. The largest voltage coefficient g of a plate with electrodes on its faces, which is d over the free crystal's permittivity, both along its normal, is 19.5 mV m/N, along [111]. The largest shear coefficient of any cut is 5.4 pC/N in size, with the field along [001], and the shear in the plane normal to the field. The crystal isn't polar, so an equal pressure on all sides gives no polarisation.", "The electrons' and the atoms' parts largely cancel, so e and the figures that follow from it are rough.", "The lowest vibration at Γ, at 10 cm⁻¹, is too near zero to tell whether the crystal would distort.", "Spin–orbit coupling more than halves the gap in r²SCAN+rVV10, so these values, which leave it out, may be far off.", "The remaining notes are on the crystal's structure and ground state.", "In r²SCAN+rVV10, a gap as narrow as this crystal's is often half the real one, or less."]}, "run_times": {"this_property": ["r²SCAN+rVV10 finite-difference Γ-point phonons with their ground state (8 atoms, 128 k-points): 2.8 min on 4 vCPUs (Intel Xeon Platinum 8488C).", "r²SCAN DFPT permittivity and Born charges with their ground state (8 atoms, 128 k-points, 128-point k-mesh for the density and further k-points of its own for the field's response): 3.0 min on 4 vCPUs (Intel Xeon Platinum 8488C).", "r²SCAN+rVV10 single point with Berry-phase polarisation (8 atoms, 7×7×7 k-mesh): 79 s on 4 vCPUs (Intel Xeon).", "r²SCAN+rVV10 single point with Berry-phase polarisation, 2 runs (8 atoms, 7×7×7 k-mesh): 43 to 54 s each on 16 vCPUs (AMD EPYC).", "Together these used 54 vCPU-minutes."]}}